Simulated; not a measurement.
{"formula": "SrIn2Se4", "space_group": "I422", "property": "relaxed structure and formation energy", "method": {"name": "r²SCAN+rVV10", "program": "dft"}, "notes": ["A learned potential took the relaxation's first steps, and DFT finished it. No distortion of lower symmetry was looked for, except any that an order of spins or orbitals brings, so the crystal may be unstable against one.", "The hull is built from a list of measured and predicted phases of these elements, in the same method. Most of those were relaxed by a learned potential and then loosely by DFT, which in a few left the potential's cell as it was.", "The formation energy is relative to fcc Sr (ferromagnetic in r²SCAN+rVV10, unlike the real metal; the moments lower that metal by about 8 meV per Sr atom), fcc In and trigonal Se.", "The gap in r²SCAN+rVV10 is typically 20 to 30% too narrow, by our tests."], "structure": {"cell": {"a": 7.781, "c": 6.678}, "sites": [["Sr", "2a", 0, 0, 0], ["In", "4c", 0, 0.5, 0], ["Se", "8j", 0.1817, 0.6817, 0.25]], "relaxed_in": "r²SCAN+rVV10", "before_relaxation": {"source": "a calculated one from the Alexandria database", "space_group": "I422", "cell": {"a": 7.915, "c": 6.757}, "sites": [["Sr", "2a", 0, 0, 0], ["In", "4c", 0, 0.5, 0], ["Se", "8j", 0.1808, 0.6808, 0.25]]}}, "values": {"formation_energy_eV_per_atom": -1.163, "energy_above_hull_meV_per_atom": 43, "cohesive_energy_eV_per_atom": 3.74, "band_gap_eV": 2.22, "gap_is_direct": false, "least_direct_gap_eV": 2.35, "density_g_per_cm3": 5.2, "volume_Å3_per_atom": 28.88, "magnetic_order": "none", "dimensions_of_bonding": 3, "is_polar": false, "nearest_neighbours_Å": {"In–Se": 2.6, "Sr–Se": 3.3}, "neighbours": {"Sr": "8 Se at 3.30 Å", "In": "4 Se at 2.60 Å [InSe₄ tetrahedron, angles 100 to 114°]", "Se": "2 In at 2.60 Å (80° apart) and 2 Sr at 3.30 Å"}, "shortest_distances_of_other_pairs_Å": {"In–In": 3.34, "Sr–In": 3.89}, "lowest_mixture_of_other_formulas": [{"formula": "In2Se3", "space_group": "I4_1/amd", "share_of_atoms": 0.714, "formation_energy_eV_per_atom": -0.674, "structure_is_by_analogy": true}, {"formula": "SrSe", "space_group": "Fm-3m", "share_of_atoms": 0.286, "formation_energy_eV_per_atom": -2.388, "structure_is_from": "the Materials Project"}], "energy_above_that_mixture_meV_per_atom": 0}, "notes_on_the_results": {"notes": ["Through its 8 Se, Sr shares edges with 4 In, and corners with 8 Sr and 8 In. Through its 4 Se, In shares edges with 2 Sr and 2 In, and corners with 4 Sr.", "The crystal lies 43 meV per atom above another structure of this formula, one from the Materials Project in space group Fddd. That structure has a formation energy of −1.206 eV per atom and 29.2 Å³ per atom, and is listed with 56 atoms in its primitive cell. On its own mesh of k-points, that structure's gap is 2.1 eV in r²SCAN+rVV10. The Materials Project or the COD lists a sample in that space group.", "No moments survive from a start with parallel spins.", "The band gap is indirect, from a point near k = (0.21, 0.21, 0) to Γ. At their nearest, the two edges' k-points lie 0.24 Å⁻¹ apart. The least direct gap lies at Γ. Here k is in the reciprocal axes of the conventional cell."], "on_the_method": {"known_error": "On compounds with a large volume per atom in our tests, it missed measured formation enthalpies by 0.06 eV per atom and volumes by 1.7% on average. Its competing phases and elements may have used any of our builds. Put on one zero, their energies agreed within 0.13 meV per atom in nine of ten, but about one magnetic run in fifty ended in another state."}}, "run_times": {"relaxation_and_ground_state": ["r²SCAN+rVV10 single point, 2 runs (7 atoms): 9 s (45 k-points, spin-polarised) and 12 s (192 k-points) on 4 vCPUs.", "r²SCAN+rVV10 relaxation (7 atoms, 45 k-points, 6 steps): 11 s on 4 vCPUs (AMD EPYC).", "r²SCAN+rVV10 single point with band energies, 2 runs (7 atoms, 45 k-points): 12 s (bands at 24 k-points) and 13 s (bands at 36 k-points) on 4 vCPUs.", "Together these used 3.8 vCPU-minutes."]}}